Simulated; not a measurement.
{"formula": "Ba3CaMg", "space_group": "Pm-3m", "property": "relaxed structure and formation energy", "method": {"name": "r²SCAN", "program": "dft", "known_error": "On alloys and other crystals with few anions or none in our tests, it missed measured formation enthalpies by 0.05 eV per atom and volumes by 1.5% on average. Its competing phases and elements may have used any of our builds. Put on one zero, their energies agreed within 0.13 meV per atom in nine of ten, but about one magnetic run in fifty ended in another state."}, "notes": ["A learned potential took the relaxation's first steps, and DFT finished it. No distortion of lower symmetry was looked for, except any that an order of spins or orbitals brings, so the crystal may be unstable against one.", "The hull is built from a list of measured and predicted phases of these elements, in the same method. Most of those were relaxed by a learned potential and then loosely by DFT, which in a few left the potential's cell as it was.", "The states at the Fermi level are averaged over about 0.1 eV.", "A label such as Ba1 counts that element's sites, in the structure's order.", "The formation energy is relative to bcc Ba, fcc Ca and hcp Mg.", "Our list of phases has no other structure of this formula, so none was compared."], "caution": "Some of these results are doubtful; see the notes after them.", "values": {"formation_energy_eV_per_atom": 0.036, "energy_above_hull_meV_per_atom": 75, "cohesive_energy_eV_per_atom": 1.95, "band_gap_eV": 0.0, "states_at_fermi_level_per_eV_per_atom": 0.97, "unenhanced_sommerfeld_coefficient_mJ_per_K2_per_mol_of_atoms": 2.28, "density_g_per_cm3": 3.05, "volume_Å3_per_atom": 51.83, "magnetic_order": "ferromagnetic", "kind_of_order_is_decided_in_this_method": true, "net_moment_μB_per_formula_unit": 0.37, "dimensions_of_bonding": 3, "is_polar": false, "nearest_neighbours_Å": {"Ba–Mg": 3.88, "Ba–Ca": 4.11, "Ba–Ba": 4.2}, "neighbours": {"Ba1": "8 Ba at 4.33 Å and 6 Ca at 4.60 Å", "Ba2": "3 Mg at 3.88 Å, 3 Ca at 4.11 Å and 4 Ba (3 at 4.20 and 1 at 4.33 Å)", "Ca": "10 Ba (8 at 4.11 and 2 at 4.60 Å) and 4 Mg at 4.60 Å", "Mg": "8 Ba at 3.88 Å [cube]"}, "lowest_mixture_of_other_formulas": [{"formula": "Ba", "share_of_atoms": 0.6}, {"formula": "CaMg2", "space_group": "P6_3/mmc", "share_of_atoms": 0.3, "formation_energy_eV_per_atom": -0.131, "structure_is_from": "the Materials Project"}, {"formula": "Ca", "share_of_atoms": 0.1}], "energy_above_that_mixture_meV_per_atom": 75}, "structure": {"cell": {"a": 9.195}, "sites": [["Ba", "1a", 0, 0, 0], ["Ba", "8g", 0.2716, 0.2716, 0.2716], ["Ca", "3d", 0.5, 0, 0], ["Mg", "3c", 0, 0.5, 0.5]], "relaxed_in": "r²SCAN", "before_relaxation": {"source": "a calculated one from the Alexandria database", "space_group": "Pm-3m", "cell": {"a": 9.108}, "sites": [["Ba", "1a", 0, 0, 0], ["Ba", "8g", 0.2728, 0.2728, 0.2728], ["Ca", "3d", 0.5, 0, 0], ["Mg", "3c", 0, 0.5, 0.5]]}}, "notes_on_the_results": {"notes": ["DFT often gives a metal weak moments that the real one lacks, so this one's may not be real."]}, "run_times": {"relaxation_and_ground_state": ["The learned potential PET-MAD, first guess at the structure, which DFT may not use (15 atoms): 8 s on 4 vCPUs (AMD EPYC).", "r²SCAN single point, 4 runs (15 atoms): from 19 s (54 k-points, light settings) to 77 s (4×4×4 k-mesh, spin-polarised, light settings) on 4 vCPUs (Intel Xeon), summing to 3.7 min.", "r²SCAN single point, 4 runs (spin-polarised, light settings): from 27 s (30 atoms, 3×3×3 k-mesh) to 4.1 min (60 atoms, 16 k-points) on 16 vCPUs (Intel Xeon), summing to 7.1 min.", "r²SCAN relaxation, 7 runs (spin-polarised): from 70 s (15 atoms, 128 k-points, 2 steps) to 9.9 min (60 atoms, 16 k-points, 5 steps) on 16 vCPUs (Intel Xeon), summing to 35 min.", "r²SCAN single point with band energies (15 atoms, 128 k-points, bands at 36 k-points, spin-polarised): 85 s on 16 vCPUs (Intel Xeon).", "Together these used 12 vCPU-hours."]}}